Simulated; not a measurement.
{"film": "amorphous In–Zn oxide (In:Zn = 1:3)", "defect": "one added H", "method": "Plane-wave PAW DFT in VASP 6.6.1, with the potentials In_d, Ga_d_GW, Zn, O and H, at 450 eV, in a periodic amorphous cell of about 72 metal atoms, made self-consistent at the one k-point (¼, ¼, ¼). Each run begins with a rough one in PBEsol, which in a charged cell gives a BRMIX warning, as it starts from neutral atoms. Every run is a single point at a structure that r²SCAN relaxed in our DFT code, in a cell that a learned potential had quenched. A defect's structure is a minimum from a search about one site. It needn't be the lowest there, nor its charge the stable one. The cell has one defect for about 100 O, and a uniform background cancels any charge. Its O are matched to the perfect film's by the least movement, which also names any vacant site, and a distance from the defect is from the nearest of that site and its H. r²SCAN and LAK are meta-GGAs, and HSE06 is a screened hybrid. A quadrupole coupling, as NMR sees it, is C_Q = eQV_zz/h, where V_zz is the largest principal value in size of the electric field gradient at the nucleus, with the atoms at rest and no spin. η is that tensor's asymmetry, from 0 to 1, and near 1 the sign of C_Q means little. Q is 2.85783 for ²H, −25.58 for ¹⁷O, 772 for ¹¹⁵In, 107 for ⁷¹Ga and 122 for ⁶⁷Zn, in mb (Pyykkö, Mol. Phys. 116, 1328, 2018), the last good to 8%. The cores are frozen, so their polarisation is left out. The atoms described are any H, any hydroxyl's O, the nearest metal to any H on metal and, where electrons are trapped, the nearby metal or pair of metals whose spheres gain most s electrons in r²SCAN. Beside an H, those must also match the metals that hold the electrons in our DFT code. If that leaves no O or no metal, the most changed one is added, which is that within 4 Å whose 1s level the defect moves most, up or down. In, Ga and Zn count as bonded to O within 2.65, 2.35 and 2.5 Å, and to H within 2.45, 2.2 and 2.25, and H to O within 1.3.", "film's_making": "The film is modelled by 7 cubic, periodic and stoichiometric cells of 153 atoms, with no surface and no hydrogen of their own. A learned potential cooled each from a melt, at 30 K/ps from 1,900 to 700 K, at no pressure. Most compositions were cooled more slowly, but those like this one then tend to crystallise. 3 more of this film's cells were dropped for beginning to crystallise. r²SCAN relaxed the cells to zero pressure, though a cube keeps a shear stress of about 1 GPa, and aged them: it put a vacancy (neutral, and +2) or a proton at each O, or a hydride beside each metal atom, relaxed, undid that and relaxed again, and kept any form that was over 0.04 eV lower with no O–O or metal–metal bond. A wider search can still find lower ones. A sputtered or ALD film isn't made so, and its structure may differ.", "known_errors": "Against PySCF's r²SCAN with all electrons in 11 small molecules, the gradients at In, Ga and Zn were on average 10 to 12% too small with the usual potentials, and 2 to 4% with semicore ones, which free the next s and p shells. With either they were about 4% too small at O, and 3% too large at H. In four cells of amorphous InGaZnO₄, semicore potentials raised In's by 10%, Ga's by 9% and Zn's by 4%. No value here is corrected for that. In five defects' cells with the usual potentials, a cutoff of 600 eV or four k-points moved an element's in r²SCAN by under 1% on average. No larger cell was tried, and no second code has repeated a film.", "lab_check": "Against seven measured couplings of Zn, Ga and O in crystalline oxides and hydroxides, r²SCAN's median miss was 20%, which misses our bar of 15%, LAK's 20% and HSE06's 18%. r²SCAN's were 20 to 26% too small at three Ga, 43% at the one Zn, and up to 17% too large at three O. With semicore potentials, which we tried afterwards, its median miss was 18%. We found none at In or H, or in a film.", "series": "Quadrupole couplings: added H atoms in amorphous In–Zn oxide (In:Zn = 1:3)", "cell": {"name": "cell 1, site 91", "atoms_with_no_defect": "In18 Zn54 O81", "side_Å": 12.35, "film's_density_g/cm³": 6.03}, "charge": "−1", "hydrogen_is": "a hydroxyl", "atoms_within_4_Å_of_the_defect_or_described_below,_by_their_numbers_in_this_cell,_xyz_in_Å": "H 153: 0.00 0.00 0.00; O 123: 0.51 -0.40 -0.80; O 101: -0.88 0.37 1.15; Zn 68: -0.69 0.32 -2.17; Zn 59: 0.73 -2.23 -0.09; Zn 51: 0.61 -0.16 2.31; Zn 53: -0.78 2.25 0.73; Zn 37: -2.63 -0.03 0.42; O 134: -2.32 -0.43 -1.50; O 91: 0.43 -2.09 1.84; O 103: 2.19 0.79 1.81; In 4: 2.72 0.06 -1.15; O 127: 0.38 1.93 -2.39; O 140: -1.83 2.59 -0.87; O 147: 2.55 -2.00 -0.78; O 125: 0.91 3.17 0.61; Zn 47: -1.58 -2.15 2.18; In 5: 1.92 2.82 -1.28; O 85: -0.64 -3.54 -0.60; O 102: -3.02 -2.05 0.73; Zn 34: 1.66 2.56 2.34; In 0: -2.50 -2.64 -1.29", "about_this_form": ["A wider search in r²SCAN has since found a lower form at this site and charge.", "In r²SCAN this form's highest filled level lies over the conduction edge or within 0.3 eV of it, so in a larger cell the band may take its electrons.", "Its H is bonded as at charge +1, and metals nearby trap the two further electrons. Except in Ga-rich films with no In, such forms nearly always lie over their site's form at +1 in HSE06, even with the Fermi level at the conduction edge.", "The film doesn't go back once this defect is undone, so its changes include a lasting rearrangement."], "nuclei": [{"nucleus": "²H of atom 153", "is": "a hydroxyl's H", "neighbours_(and_how_many_O_each_metal_has)": "nearest O at 1.030 and 1.49 Å; its O has Zn at 1.95 Å (4 O), Zn at 1.98 Å (4 O), In at 2.28 Å (4 O)", "C_Q_MHz": {"r²SCAN": 0.133, "LAK": 0.127, "HSE06": 0.132}, "η": {"r²SCAN": 0.1, "LAK": 0.11, "HSE06": 0.1}}, {"nucleus": "¹⁷O of atom 123", "is": "a hydroxyl's O", "neighbours_(and_how_many_O_each_metal_has)": "Zn at 1.95 Å (4 O), Zn at 1.98 Å (4 O), In at 2.28 Å (4 O); H at 1.030 Å", "from_the_defect_Å": 1.03, "in_the_perfect_film": "Zn at 2.07 Å (5 O), In at 2.10 Å (5 O), In at 2.17 Å (6 O), In at 2.24 Å (6 O)", "moved_from_there_Å": 3.81, "in_the_perfect_film_in_r²SCAN": {"C_Q_MHz": 4.3, "η": 0.77}, "C_Q_MHz": {"r²SCAN": -3.21, "LAK": -3.59, "HSE06": -3.22}, "η": {"r²SCAN": 0.07, "LAK": 0.04, "HSE06": 0.11}}, {"nucleus": "¹¹⁵In of atom 4", "is": "a metal with a share of the trapped electrons", "neighbours": "O at 2.09, 2.22, 2.28 and 2.34 Å; nearest metal In at 2.88 Å", "from_the_defect_Å": 2.95, "in_the_perfect_film": "O at 2.01, 2.10, 2.13, 2.25 and 2.27 Å; nearest metal Zn at 3.03 Å", "moved_from_there_Å": 0.37, "s_electrons_gained_in_r²SCAN": 0.1, "in_the_perfect_film_in_r²SCAN": {"C_Q_MHz": -252, "η": 0.23}, "C_Q_MHz": {"r²SCAN": -306, "LAK": -317, "HSE06": -326}, "η": {"r²SCAN": 0.51, "LAK": 0.48, "HSE06": 0.5}}, {"nucleus": "¹¹⁵In of atom 5", "is": "a metal with a share of the trapped electrons", "neighbours": "O at 2.10, 2.17, 2.19 and 2.23 Å; nearest metal In at 2.88 Å", "from_the_defect_Å": 3.65, "in_the_perfect_film": "O at 2.13, 2.15, 2.15, 2.16, 2.17 and 2.25 Å; nearest metal Zn at 2.92 Å", "moved_from_there_Å": 0.4, "s_electrons_gained_in_r²SCAN": 0.1, "in_the_perfect_film_in_r²SCAN": {"C_Q_MHz": 65, "η": 0.88}, "C_Q_MHz": {"r²SCAN": 159, "LAK": 167, "HSE06": 174}, "η": {"r²SCAN": 0.68, "LAK": 0.79, "HSE06": 0.68}}], "other_atoms_within_4_Å": {"columns": "the atom (and its neighbours), its distance from the defect in Å, C_Q in MHz in the perfect film in r²SCAN, the same here in r²SCAN, LAK and HSE06, and η here in r²SCAN", "rows": ["O 101 (Zn3, was Zn4) 1.49 -1.65 3.23 2.93 3.39 0.32", "Zn 68 (4 O) 2.30 33.9 26.3 26.8 26.7 0.73", "Zn 59 (4 O) 2.35 20.9 -15.9 -16.3 -16.7 0.93", "Zn 51 (4 O) 2.39 26.4 14.9 15.2 15.6 0.80", "Zn 53 (4 O) 2.49 15.9 13.2 13.5 13.5 0.68", "Zn 37 (4 O) 2.67 -21.6 21.4 21.8 21.8 0.55", "O 134 (In2Zn2) 2.80 0.96 -1.11 -1.10 -1.06 0.69", "O 91 (InZn3) 2.81 -3.52 -2.80 -2.73 -2.93 0.94", "O 103 (Zn3) 2.95 3.86 3.36 3.16 3.55 0.74", "O 127 (InZn3, was In2Zn2) 3.09 3.75 2.78 2.68 -2.83 0.97", "O 140 (InZn2, was InZn3) 3.29 1.84 4.32 4.08 4.51 0.63", "O 147 (InZn3, was InZn2) 3.33 5.16 -3.14 -3.00 -3.29 0.27", "O 125 (InZn3) 3.35 -1.35 2.02 1.85 2.11 0.46", "Zn 47 (4 O) 3.45 14.6 15.9 16.1 16.2 0.49", "O 85 (InZn3) 3.65 2.01 -1.63 1.55 -1.74 0.96", "O 102 (In2Zn2) 3.72 -3.61 -3.48 -3.35 -3.64 0.64", "Zn 34 (4 O) 3.85 19.4 18.2 18.5 18.6 0.51", "In 0 (6 O) 3.86 78 62 60 65 0.61"]}, "run_times": ["r²SCAN ground state, with core levels and field gradients, in VASP, 2 runs (153 to 154 atoms): 464 to 630 s each on 16 vCPUs (AMD EPYC).", "LAK ground state, with core levels and field gradients, in VASP (154 atoms): 821 s on 16 vCPUs (AMD EPYC).", "HSE06 ground state, with core levels and field gradients, in VASP (154 atoms): 2,595 s on 16 vCPUs (Intel Xeon)."]}